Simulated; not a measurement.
{"formula": "BaRhSn", "space_group": "C2/m", "property": "orbital make-up of the electronic states", "method": {"name": "r²SCAN, with Löwdin's projections of the states", "program": "our DFT code", "known_error": "In our tests on 61 crystals, our DFT code and VASP agreed within 0.05 eV on a centre and 1 point on a share nine times in ten, but another choice of orbitals often changes a share by 10 to 60% of itself, and typically moves a centre by 0.1 eV, or by 0.3 for an early metal's d and 0.7 for a metal's p."}, "notes": ["Our DFT code projects the states on free atoms' orbitals, made orthogonal by Löwdin's method, and our own script averages over energy, so counts and shares are approximate.", "A shell's centre is the mean energy of the middle 80% of its filled states, over all its element's atoms, and its marks are the means around their 10% and 90% points. Its count includes its share of the bonds, so a formally empty shell has one too.", "Energies are from the Fermi level, and states are counted down to −12 eV, or −17 for Ba 5p, Sn 5s and Sn 5p. A shell may have gaps between its marks, so its centre is a mean and needn't be a level. Weight in a distant band can pull a mark far out, and the centre too.", "Densities of states are of both spins, and are converged to about 5%, except beside narrow peaks and in dips. Those at the Fermi level are averaged over about 0.1 eV, so beside a steep edge they take in its tail.", "The rest of the states lies in shells that aren't named, such as most elements' outer s, or in no orbital, as between the atoms. Most metals' empty p shells aren't projected on, so their neighbours' counts and shares take in part of that weight.", "The empty d shell of Ba is projected on for the shares, and not for the counts.", "The d shell of Ba is wide enough to take in part of the neighbours' states, so its weight at the Fermi level can be too high.", "These states are calculated without spin–orbit coupling, which would split Ba 5p and Sn 5p."], "structure": {"cell": {"a": 12.387, "b": 4.744, "c": 5.923, "beta": 100.33}, "sites": [["Ba", "4i", 0.1212, 0, 0.3295], ["Rh", "4i", 0.1989, 0, 0.8843], ["Sn", "4i", 0.3951, 0, 0.1531]], "relaxed_in": "r²SCAN", "starting_structure": "a calculated one from the Open Quantum Materials Database"}, "values": {"filled_shells": {"Ba 5p": {"electrons_per_atom": 6.0, "centre_eV": -13.58, "lower_mark_eV": -13.8, "upper_mark_eV": -13.2}, "Rh 4d": {"electrons_per_atom": 8.6, "centre_eV": -1.91, "lower_mark_eV": -3.3, "upper_mark_eV": -0.8}, "Sn 5s": {"electrons_per_atom": 1.6, "centre_eV": -7.24, "lower_mark_eV": -8.0, "upper_mark_eV": -4.0}, "Sn 5p": {"electrons_per_atom": 3.1, "centre_eV": -2.07, "lower_mark_eV": -4.2, "upper_mark_eV": -0.3}}, "states_at_the_fermi_level_per_eV_per_atom": 0.42, "mean_states_per_eV_per_atom_in_ranges_from_the_fermi_level": {"−1.5 to 0 eV": 1.02, "−0.3 to 0 eV": 0.64, "0 to 0.3 eV": 0.4, "0 to 1.5 eV": 0.44}, "shares_at_the_fermi_level_percent": {"Sn 5p": 38, "Rh 4d": 37, "Ba 5d": 18, "Sn 5s": 1, "the rest": 7}, "states_at_the_fermi_level_per_eV_per_atom_of_its_element": {"Ba 5d": 0.22, "Rh 4d": 0.47, "Sn 5s": 0.015, "Sn 5p": 0.48}}, "ground_state": {"method": "r²SCAN", "program": "our DFT code", "energy_above_hull_meV_per_atom": 0, "magnetic_order": "none"}, "notes_on_the_results": {"notes": ["Within 1.5 eV of the Fermi level the density of states, per eV and atom and averaged over about 0.1 eV, is highest (2.66) at the lower end of that range. Within 1.5 eV of the Fermi level it is lowest (0.33) at +0.55 eV."]}, "run_times": {"this_property": ["Our DFT code, r²SCAN single point with density of states, 2 runs (6 atoms, 384 k-points, 2,475-point k-mesh for the density of states): 35 to 41 s each on 16 vCPUs (AMD EPYC).", "Of these, the runs added for the analysis of the shells (methods run: r²SCAN) used 9.3 vCPU-minutes.", "Of these, the runs added for the analysis of the Fermi level (methods run: r²SCAN) used 11 vCPU-minutes.", "A calculation may also rest on runs that weren't added for it."]}}